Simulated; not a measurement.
{"title": "A matched pair for the selective deposition of HfO₂: HfCl₄, with pyridine as the inhibitor, on TaN(100) and on SiO₂", "precursor": "HfCl₄ [hafnium tetrachloride]", "inhibitor": "pyridine", "co-reactant": "H₂O [water]", "series": ["Selective deposition: HfCl₄ [hafnium tetrachloride], after pyridine, on two surfaces. The first is each member in turn, and the second is amorphous SiO₂ with 4.1 OH per nm²", "Selective deposition: HfCl₄ [hafnium tetrachloride], after each inhibitor, on two surfaces. The first is bare cubic TaN(100), distorted, and the second is amorphous SiO₂ with 4.1 OH per nm²"], "method": "Plane-wave PAW DFT, on periodic slabs. Learned potentials quenched any glass and proposed the poses and paths, and r²SCAN+rVV10 refined the lowest, so it gives the structures, bond lengths and charges. The other functionals' energies are single points on those structures, with hybrids only where the slab has a gap. A lower pose or path may exist, and only a few sorts of first reaction were searched. On a layer those were up to three sorts at what is left of the surface, and one attack on the inhibitor.", "known_errors": "Such calculations failed our test of whether they predict a measured selectivity. A kinetic rule, which we fixed beforehand, turned their energies into a call of growth on one surface, on the other, or with no selectivity. It was right for 22 of 50 published cases (44%), where always saying “no selectivity” is right for 25. Of the 25 selective cases it got 6 and had 3 backwards, and it called 9 of the other 25 selective. Where all the functionals agreed it was right for 19 of 38. On 24 further cases it got 11, as does that same guess. This tests the slabs, the energies and that rule together, and says nothing of any one energy's accuracy. The simpler comparisons of rates that are given here weren't tested themselves, and neither they nor the methods' agreement should be read as a forecast of whether or where a film grows. Each surface is one small, ideal patch, which is taken to stay as it is. A rate is that of the most reactive site that was found, however scarce, so a face with few such sites can seem as reactive as one with many. Steps, grain boundaries, dirt, later reactions, the precursor's decomposition in the gas and the growth of nuclei are left out, so a ratio of first steps' rates isn't a film's selectivity. This method's transition states missed our check against measurements: r²SCAN+rVV10 put 18 of 19, mostly of small molecules on silicon and metals, lower against the gas than experiments do, and was off by 0.38 eV on average (76% of their mean size, or 3.7 decades in a rate at 250 °C), and rev-vdW-DF2 by 0.30 eV (59%). A second check judged r²SCAN+rVV10's mean errors by pass marks that we fixed beforehand. Its measurements are mostly of small molecules, and its desorptions mostly of weakly bound ones, near 200 K. The 55 free-energy barriers to desorption from metals were 22% off, mostly too high, which passes, but is no better than guessing one value for all (rev-vdW-DF2 was 30% off, mostly too low, and misses). Without Au and Ag r²SCAN+rVV10's error is 32%, which would miss. The 31 on bare oxides and graphite were 18% off, which passes (rev-vdW-DF2 was 29% off, and misses). The 20 prefactors of desorption were 1.5 decades off, mostly too high, which only just passes, but is no better than guessing one value for all. The 16 free-energy barriers to a first reaction on metals were 26% off, mostly too low, which misses (rev-vdW-DF2 was 26% off, mostly too low, and misses). The 14 free-energy barriers to a layer's decomposition on metals were 51% off, mostly too high, which misses, and is no better than guessing one value for all (rev-vdW-DF2 was 50% off, and misses). The worst was four times too high, in a perfect layer that left its fragments no free site, and 3 more layers gave no value. The 10 chances that a precursor reacts at a collision were 4.2 decades off, too high in 8, which misses, and is no better than guessing one value for all (rev-vdW-DF2 was 4.0 decades off, too high in 8, and misses). About half of those references are our estimates from the dose that saturates a face, whereas the calculation is for its best site. The 12 chances that H₂ or CH₄ reacts at a collision with a metal were 1.6 decades off, too high in 12, which passes (rev-vdW-DF2 was 1.0 decades off, too high in 10, and passes). The 43 full layers' densities were 27% off, which misses. On metals the outcome was right for 42 of 43 molecules that react on heating, and 18 of 27 that leave whole, which misses. Another 5 of its slowest cases hadn't ended. No rate was checked for a precursor of Mo, Ru or Hf, on a native oxide, or for any precursor on a layer. The TaN(100) slab isn't in its lowest form. The values here count from the slab as it was prepared, unless they say otherwise. We didn't test whether a state has taken a lower form. Our TaN(100) has only three planes, which may be too few. The SiO₂ slab isn't in its lowest form. The values here count from the slab as it was prepared, unless they say otherwise.", "definitions": "Energies are electronic ones, in eV, with no zero-point term. A binding energy, a top and a reaction energy count from the surface and the molecule apart, and are negative where they lie lower. A reaction's top is its highest saddle, or what stands in for one, and its products may lie higher still. Its barrier is that top above the whole molecule's bound state, as it's given. No barrier was searched between that state and the gas or a path's start, so the desorption barrier is taken as the binding's size. A reaction's values are those of the site where its path was followed, and its product may lie lower at another. A table of the fastest reaction's rates takes each method's own fastest at each temperature. But on a layer each reaction's way in from the gas was followed too, and gives the top where it's the harder step. A layer's loss counts from the intact layer, with any co-reactant apart. It's that of one of the better-held molecules, so a weaker one may go sooner, and the last ones later. A method that has no value for it is given r²SCAN+rVV10's in the fates. Those and the uptakes are a freshly dosed layer's, before any co-reactant. A star marks what is bound to the surface, and ·H a molecule or ligand that has taken up a hydrogen.", "rates": {"about": "Rates are by transition-state theory, from each named method's energies on r²SCAN+rVV10's structures, with a value for each temperature. The spread is the range of the methods' logarithms. rev-vdW-DF2 and optB88-vdW are close kin, so their agreement shows little. Gases are ideal, with their translation, rigid rotation, symmetry number and spin. Calculated vibrations are r²SCAN+rVV10's harmonic ones, of the whole molecule and of the surface's light atoms that it engages. A small imaginary one counts as real, and any under 50 cm⁻¹ is raised to that. Vibrations from the clean face are r²SCAN+rVV10's harmonic ones for the same sort of state without the inhibitor, so they leave out any entropy that crowding takes. Estimated vibrations come from a rule of ours, which turns a gas's rigid motions into soft vibrations and is fitted to calculated ones, so their prefactors are only typical ones. On 919 calculated states, most of them outside that fit, it misses the free energy's thermal part by 12% on average (about 13-fold in a rate at 280 °C), and by far more with bulky ligands, so it's shifted to match a like calculated state where there is one. Every site is taken to cover 0.2 nm², to match the calculated one, to ignore its neighbours and to trap each molecule that strikes it while it's empty. Desorption follows from that by detailed balance. “At once” marks a constant over kT/h, about 10¹³ s⁻¹, where this theory fails and no spread is given. A reaction's rate is how fast an unreacted site is converted for good, if that were its only reaction. A product can fall back until its by-product leaves, or until a further step uses it up, which is assumed to take a second. Only the time that a site spends unreacted is counted, so a rate can exceed that step's. A layer's group that leaves as a molecule counts as lost only once it's in the gas. An H atom that splits off an arriving molecule on a metal is assumed not to return. The rate includes the wait for a molecule, so it can't exceed the collisions, and methods that all reach that limit may still differ on the barrier. Tunnelling, other conformers and a weakly bound molecule's free gliding are left out, so the spread isn't the whole error. These are single steps on an ideal face, and not rates of growth.", "celsius": [150, 250, 350], "pressures_Pa": {"precursor": 10, "inhibitor": 100, "co-reactant": 100}}, "surfaces": {"TaN(100)": {"is": "bare cubic TaN(100), distorted", "note": "Real cubic TaN has vacancies. This perfect, thin slab distorts, which lifts one top N in four and lowers the energy by about 0.17 eV for each top Ta. That pattern is this cell's, not a measured one, and an adsorbate can change it.", "work_function_eV": {"r²SCAN+rVV10": 3.34}}, "SiO₂": {"is": "amorphous SiO₂ with 4.1 OH per nm²", "note": "This is one patch of 1.5 nm² of one glass, whose sites differ from each other and from other patches'. It has strained small rings, and hollows about 5 Å deep.", "slab's_band_edges_from_the_vacuum_eV": {"r²SCAN+rVV10": {"highest_filled": -8.15, "lowest_empty": -1.93}, "HSE06-D3(BJ)": {"highest_filled": -9.09, "lowest_empty": -1.75}}}}, "precursor_on_the_clean_surfaces": {"TaN(100)": {"cell": "1.54 nm², 96 atoms before the gas, 3×3 k-points and 510 eV", "whole_molecule": {"held_by": "1 bond between its Hf and the face's N and 4 bonds between its Cl and the face's Ta", "shortest_distances_Å": {"its Hf to the face's N": 2.07, "its Cl to the face's Ta": 2.53}, "its_most_stretched_bond": "Hf–Cl, by 9%", "bader_charge_of_the_bound_molecule_e": -0.74, "binding_energy_eV": {"r²SCAN+rVV10": -4.22, "rev-vdW-DF2": -3.62, "optB88-vdW": -3.67, "spread": "0.60 eV (14%)"}, "vibrations": "calculated", "desorption": {"log10_prefactor_per_second_at_250_C": 18.7, "log10_rate_constant_per_second": {"r²SCAN+rVV10": [-30.2, -20.8, -14.5], "rev-vdW-DF2": [-23.0, -15.0, -9.6], "optB88-vdW": [-23.7, -15.5, -10.1], "spread": [7.2, 5.8, 4.9]}}}, "fastest_reaction_by_r²SCAN+rVV10_at_250_C": {"equation": "HfCl₄ → HfCl₃* + Cl*", "doubts": ["Some of these results are doubtful; see the notes after them."], "sort": "scission of its Hf–Cl bond", "lengths_at_its_top_Å": {"Hf–Cl, parting": 3.65}, "bader_charge_of_the_gas's_atoms_at_its_end_e": -0.91, "reaction_energy_eV": {"r²SCAN+rVV10": -3.59, "rev-vdW-DF2": -2.85, "optB88-vdW": -3.05, "spread": "0.74 eV (21%)"}, "vibrations": "calculated", "log10_prefactor_per_second_at_250_C": 13.0, "notes_on_the_results": {"doubts": ["An approximate top stands in for its transition state, so its rate is rough. By r²SCAN+rVV10 at 250 °C its product mostly falls back, so its rate rests on the assumed further step, and would be higher if that is quicker.", "Its saddle is DFT's version of a proposed path's top, and wasn't joined to the reactants and the product, so a higher one may lie on the way.", "Its reaction energy is that of a lower form of the product, to which no way was calculated."]}}}, "SiO₂": {"whole_molecule": {"held_by": "2 bonds between its Hf and the face's O and 2 hydrogen bonds between its Cl and the face's H", "shortest_distances_Å": {"its Hf to the face's O": 2.32, "its Cl to the face's H": 2.36}, "its_most_stretched_bond": "Hf–Cl, by 6%", "bader_charge_of_the_bound_molecule_e": -0.04, "binding_energy_eV": {"r²SCAN+rVV10": -1.32, "rev-vdW-DF2": -1.03, "optB88-vdW": -1.28, "HSE06-D3(BJ)": -1.36, "ωB97M-V": -1.44, "spread": "0.41 eV (31%)"}, "vibrations": "calculated", "desorption": {"log10_prefactor_per_second_at_250_C": 17.4, "log10_rate_constant_per_second": {"r²SCAN+rVV10": [3.0, 5.7, 7.6], "rev-vdW-DF2": [6.4, 8.5, 9.9], "optB88-vdW": [3.5, 6.2, 8.0], "HSE06-D3(BJ)": [2.5, 5.4, 7.3], "ωB97M-V": [1.6, 4.6, 6.7], "spread": [4.8, 3.9, 3.2]}}}, "fastest_reaction_by_r²SCAN+rVV10_at_250_C": {"equation": "O–H* + HfCl₄ → O–HfCl₃* + HCl", "sort": "exchange of its Cl with the face's O–H", "lengths_at_its_top_Å": {"O–H, parting": 1.39, "H–Cl, forming": 1.43, "Hf–O, forming": 2.1}, "reaction_energy_with_the_by_product_in_the_gas_eV": {"r²SCAN+rVV10": -0.56, "rev-vdW-DF2": -0.43, "optB88-vdW": -0.59, "HSE06-D3(BJ)": -0.66, "ωB97M-V": -0.67, "spread": "0.24 eV (43%)"}, "desorption_barrier_of_the_by_product_eV": {"r²SCAN+rVV10": 0.5, "rev-vdW-DF2": 0.4, "optB88-vdW": 0.49, "HSE06-D3(BJ)": 0.43, "ωB97M-V": 0.49, "spread": "0.10 eV (20%)"}, "vibrations": "calculated", "log10_prefactor_per_second_at_250_C": 12.5}}}, "inhibitor_on_the_clean_surfaces": {"TaN(100)": {"cell": "1.54 nm², 96 atoms before the gas, 3×3 k-points and 510 eV", "doubts": ["Some of these results are doubtful; see the notes after them."], "whole_molecule": {"held_by": "1 bond between its N and the face's Ta and 4 bonds between its C and the face's Ta", "shortest_distances_Å": {"its N to the face's Ta": 2.18, "its C to the face's Ta": 2.28}, "its_most_stretched_bond": "C–C, by 8%", "bader_charge_of_the_bound_molecule_e": -1.06, "binding_energy_eV": {"r²SCAN+rVV10": -2.55, "rev-vdW-DF2": -2.22, "optB88-vdW": -2.27, "spread": "0.33 eV (13%)"}, "vibrations": "calculated", "desorption": {"log10_prefactor_per_second_at_250_C": 18.5, "log10_rate_constant_per_second": {"r²SCAN+rVV10": [-11.4, -5.7, -1.8], "rev-vdW-DF2": [-7.5, -2.5, 0.8], "optB88-vdW": [-8.0, -2.9, 0.5], "spread": [3.9, 3.2, 2.6]}}}, "fastest_reaction_by_r²SCAN+rVV10_at_250_C": {"equation": "pyridine → C₅H₄N* + H*, by C–H scission, on the face's metal atoms", "doubts": ["Some of these results are doubtful; see the notes after them."], "sort": "scission of one of its C–H bonds on the face's metal atoms", "lengths_at_its_top_Å": {"C–H, parting": 1.47}, "bader_charge_of_the_gas's_atoms_at_its_end_e": -1.09, "reaction_energy_eV": {"r²SCAN+rVV10": -2.55, "rev-vdW-DF2": -2.33, "optB88-vdW": -2.42, "spread": "0.22 eV (9%)"}, "vibrations": "calculated", "log10_prefactor_per_second_at_250_C": 14.2, "notes_on_the_results": {"doubts": ["By r²SCAN+rVV10 at 250 °C its H could return within a second, so its rate holds only if that H is carried off.", "Its reaction energy is that of a lower form of the product, to which no way was calculated."]}}, "other_reactions": [{"equation": "pyridine → C₅H₄N* + H*, by C–H scission, with the H going to the face's N", "doubts": ["Some of these results are doubtful; see the notes after them."], "r²SCAN+rVV10": {"reaction_energy_eV": -1.43}, "notes_on_the_results": {"doubts": ["At 250 °C its product mostly falls back.", "Its reaction energy is that of a lower form of the product, to which no way was calculated."]}}], "notes_on_the_results": {"doubts": ["The single point of the bound molecule has a force of 0.19 eV/Å, where the run that made its structure had 0.02. That run had no spin, and the single point has moments."]}}, "SiO₂": {"whole_molecule": {"held_by": "1 hydrogen bond between its N and the face's H", "shortest_distances_Å": {"its N to the face's H": 1.55}, "bader_charge_of_the_bound_molecule_e": 0.1, "binding_energy_eV": {"r²SCAN+rVV10": -1.17, "rev-vdW-DF2": -1.15, "optB88-vdW": -1.32, "HSE06-D3(BJ)": -1.28, "ωB97M-V": -1.12, "spread": "0.20 eV (17%)"}, "vibrations": "calculated", "desorption": {"log10_prefactor_per_second_at_250_C": 16.7, "log10_rate_constant_per_second": {"r²SCAN+rVV10": [3.8, 6.3, 7.9], "rev-vdW-DF2": [4.1, 6.5, 8.1], "optB88-vdW": [2.1, 4.9, 6.8], "HSE06-D3(BJ)": [2.5, 5.3, 7.1], "ωB97M-V": [4.4, 6.7, 8.3], "spread": [2.3, 1.8, 1.5]}}}, "reactions": "None was found, of the sorts that are searched."}}, "inhibitor_layers": {"TaN(100)": {"form": "a layer of C₅H₄N from pyridine, held by C–Ta and N–Ta bonds (pyridine → C₅H₄N* + ½ H₂)", "doubts": ["Some of these results are doubtful; see the notes after them."], "molecules_in_the_cell": 8, "molecules_per_nm2": 5.2, "height_Å": 4.9, "bonds_to_the_face": {"C–Ta": {"for_each_molecule": 1.0, "mean_Å": 2.23}, "N–Ta": {"for_each_molecule": 1.0, "mean_Å": 2.22}}, "share_of_the_face_hidden_from_above": 0.97, "widest_opening_from_above_Å": 0.8, "widest_opening_with_one_missing_Å": 2.0, "energy_of_adding_the_first_eV": {"r²SCAN+rVV10": -2.0, "rev-vdW-DF2": -1.81, "optB88-vdW": -1.91, "spread": "0.19 eV (9%)"}, "loss_by_H₂O": {"equation": "C₅H₄N* + H₂O → pyridine + OH*", "doubts": ["Some of these results are doubtful; see the notes after them."], "reaction_energy_with_the_by_product_in_the_gas_eV": {"r²SCAN+rVV10": 0.46, "rev-vdW-DF2": 0.49, "optB88-vdW": 0.53, "spread": "0.07 eV (15%)"}, "the_same_with_the_product_settled_to_a_lower_form_which_the_rates_do_not_use_eV": {"r²SCAN+rVV10": -0.06, "rev-vdW-DF2": -0.03, "optB88-vdW": 0.05, "spread": "0.11 eV"}, "vibrations": "calculated", "log10_rate_per_molecule_per_second": {"r²SCAN+rVV10": [-6.8, -5.2, -4.1], "rev-vdW-DF2": [-8.6, -6.6, -5.3], "optB88-vdW": [-7.9, -6.1, -4.8], "spread": [1.8, 1.4, 1.2]}, "notes_on_the_results": {"doubts": ["A stretch of its way has no located saddle, and a higher one may lie there.", "The layer is crowded, in that its weakest molecule gains up to 0.8 eV less than a lone one in r²SCAN+rVV10. Any one molecule's loss can relieve that, so a fast loss may only thin the layer."]}}, "notes_on_the_results": {"doubts": ["The program warned of the clean slab (uncompensated moments).", "The program warned of the cell with 1 molecule (density in vacuum).", "The program warned of the cell with 2 molecules (density in vacuum).", "The single point of the cell with 3 molecules lies 0.07 eV below its relaxation's last energy, so the two are in unlike electronic states.", "The program warned of the cell with 3 molecules (density in vacuum).", "The program warned of the cell with 4 molecules (density in vacuum).", "The program warned of the cell with 5 molecules (changed order, density in vacuum).", "The single point of the cell with 6 molecules lies 0.06 eV below its relaxation's last energy, so the two are in unlike electronic states.", "The program warned of the cell with 6 molecules (density in vacuum).", "The program warned of the cell with 7 molecules (density in vacuum).", "The program warned of the cell with 8 molecules (density in vacuum).", "The program warned of the cell with 9 molecules (density in vacuum).", "The metal is weakly magnetic at some coverages and not at others, which may be the functional's or the k-mesh's doing."]}}, "SiO₂": {"form": "a layer of whole pyridine molecules (pyridine → pyridine*)", "doubts": ["Some of these results are doubtful; see the notes after them."], "molecules_in_the_cell": 3, "molecules_per_nm2": 2.1, "height_Å": 2.8, "hydrogen_bonds": {"the face's O–H to its N": {"for_each_molecule": 1.0, "mean_Å": 1.63}}, "share_of_the_face_hidden_from_above": 0.55, "widest_opening_from_above_Å": 5.6, "widest_opening_with_one_missing_Å": 5.7, "face's_protons_left_in_the_cell": {"O–H": 6}, "energy_of_adding_the_first_eV": {"r²SCAN+rVV10": -1.17, "rev-vdW-DF2": -1.15, "optB88-vdW": -1.32, "HSE06-D3(BJ)": -1.28, "ωB97M-V": -1.12, "spread": "0.20 eV (17%)"}, "notes_on_the_results": {"doubts": ["By r²SCAN+rVV10 this form wouldn't be taken up in 100 s at 100 Pa and then stay for a second, between 100 and 300 °C, so the layer may not form.", "The layer that we call full hides 55% of the face, not counting the face's own groups, and has an opening 5.6 Å wide. One more molecule can be added, and only our criterion on its energy stops the layer there."]}}}, "precursor_on_a_full_layer": {"TaN(100)": {"cell": "1.54 nm², with 176 atoms in the slab and its layer, 3×3 k-points and a cutoff of 510 eV", "whole_molecule": {"held_by": "no bond or hydrogen bond, going by distances", "shortest_distances_Å": {"its Hf to an inhibitor's H": 3.19}, "height_of_its_Hf_above_the_undisturbed_layer's_highest_heavy_atom_Å": 3.9, "bader_charge_of_the_bound_molecule_e": -0.18, "binding_energy_eV": {"r²SCAN+rVV10": -0.36, "rev-vdW-DF2": -0.34, "optB88-vdW": -0.49, "spread": "0.15 eV (42%)"}, "vibrations": "estimated", "desorption": {"log10_rate_constant_per_second": {"r²SCAN+rVV10": ["at once", "at once", "at once"], "rev-vdW-DF2": ["at once", "at once", "at once"], "optB88-vdW": [11.9, 12.8, "at once"]}}}, "notes_on_the_results": {"doubts": ["The search met a form of the layer that lies 0.17 eV below the one that it was given, and its energies count from that."]}}, "SiO₂": "It wasn't calculated, since this layer isn't shown to stay at any of these temperatures, by any of the methods."}, "precursor_on_a_layer_with_one_molecule_missing": {"TaN(100)": {"cell": "1.54 nm², with 166 atoms in the slab and its layer, 3×3 k-points and a cutoff of 510 eV", "whole_molecule": {"held_by": "bonding of its Hf to an inhibitor's C and bonding of its Cl to the face's Ta", "shortest_distances_Å": {"its Cl to the face's Ta": 2.53, "its Hf to an inhibitor's C": 2.2}, "height_of_its_Hf_above_the_undisturbed_layer's_highest_heavy_atom_Å": -0.4, "bader_charge_of_the_bound_molecule_e": -0.44, "binding_energy_eV": {"r²SCAN+rVV10": -2.2, "rev-vdW-DF2": -1.75, "optB88-vdW": -1.96, "spread": "0.45 eV (20%)"}, "vibrations": "estimated", "desorption": {"log10_prefactor_per_second_at_250_C": 18.8, "log10_rate_constant_per_second": {"r²SCAN+rVV10": [-6.6, -1.7, 1.5], "rev-vdW-DF2": [-1.2, 2.7, 5.2], "optB88-vdW": [-3.7, 0.6, 3.5], "spread": [5.4, 4.4, 3.7]}}}, "reactions": "The products of scission of its Hf–Cl bond didn't keep their bonds as DFT relaxed them. The products of an attack at the N that anchors the inhibitor, with a ligand going to the face's Ta didn't keep their bonds as DFT relaxed them."}, "SiO₂": "It wasn't calculated, since this layer isn't shown to stay at any of these temperatures, by any of the methods."}, "comparison": {"about": "These are calculated steps on ideal slabs, and no forecast of whether or where a film grows, even where the methods agree. A rule that we built on such steps called 22 of 50 published cases of selective deposition rightly (44%), where always saying “no selectivity” gets 25. What follows comes from the same states as the rates above. The precursor's uptake is how often an empty site gains it for at least a second. Where the bound molecule stays that long, every collision is assumed to count, less any that a calculated saddle before that state turns back. Otherwise it's the collisions times the chance of its likeliest reaction that leaves its central atom there. It has a range where a product can fall back or carry that atom off, or where the whole molecule, if it ignored its neighbours, would fill most sites but leaves within a second, as the further step that uses that state up takes a second or no time. Where r²SCAN+rVV10 has a by-product leave within that second, its calculated exit is the further step, and gives no range. By our own criterion the inhibitor stays where a lone molecule takes the layer's form within 100 s at 100 Pa, and then can't return to the gas within a second. A form that loses an H to a metal, or an acidic one to a bare metallic nitride's N or a metal's adsorbed O (whose hop to the metal is assumed), stays instead unless it's over 0.2 eV uphill in free energy, with that H adsorbed or gone as H₂ at 0.1 Pa, and always where we lack the H's energy. The layer is then taken to be complete, unless heat removes one of its molecules, or takes one over the top of a scission on a metal (other than a β hydrogen's), within a second, which may only thin it, and the precursor then has no rate. Nor has it where a form that wouldn't last crosses such a top, or loses one of two fragments other than H, sooner than it returns to the gas. Otherwise, where no form stays the surface is taken to be clean, though a few molecules may still break there, and where only another form does, whose layer wasn't calculated, the precursor has no rate. A layer is full by our own cut-off on what a further molecule gains, and a missing molecule's site is as it was before the inhibitor came. Further bonds, cross-links and reactions of a molecule's leftover ligands are left out, and only a few sorts of loss were searched. A form that has given off a by-product is assumed not to return, though on a hydroxylated oxide it might, by taking a neighbouring OH's proton.", "the_inhibitor's_fate": {"TaN(100)": {"note": "These leave out its decomposition, which has no calculated rate.", "r²SCAN+rVV10": ["stays unless it decomposes", "stays unless it decomposes", "stays unless it decomposes"], "rev-vdW-DF2": ["stays unless it decomposes", "stays unless it decomposes", "stays unless it decomposes"], "optB88-vdW": ["stays unless it decomposes", "stays unless it decomposes", "stays unless it decomposes"]}, "SiO₂": {"r²SCAN+rVV10": ["doesn't stay", "doesn't stay", "doesn't stay"], "rev-vdW-DF2": ["doesn't stay", "doesn't stay", "doesn't stay"], "optB88-vdW": ["doesn't stay", "doesn't stay", "doesn't stay"], "HSE06-D3(BJ)": ["doesn't stay", "doesn't stay", "doesn't stay"], "ωB97M-V": ["doesn't stay", "doesn't stay", "doesn't stay"]}}, "log10_of_the_precursor's_uptake_on_TaN(100)_over_that_on_SiO₂": {"without the inhibitor": {"r²SCAN+rVV10": [0.0, 0.0, 0.0], "rev-vdW-DF2": [0.1, 0.4, 1.0], "optB88-vdW": [0.0, 0.0, 0.1], "spread": [0.1, 0.4, 1.0]}}, "at_250_C": {"the inhibitor": "By r²SCAN+rVV10, on TaN(100) the inhibitor stays unless it decomposes, and on SiO₂ it doesn't stay. On TaN(100) no rate is given for the layer's loss by heat.", "without the inhibitor": "By r²SCAN+rVV10, on TaN(100) the precursor binds by 4.2 eV and stays, and is assumed to be taken up at every collision, which is an upper limit, as any barrier on its way in is left out. On SiO₂ the precursor is taken up by reacting (O–H* + HfCl₄ → O–HfCl₃* + HCl), at about 10^4 s⁻¹. Its calculated uptake is within tenfold on the two by all 3 methods. It's over 1 s⁻¹ on both by all 3 methods."}}, "run_times": {"about": "Measured hours of all the calculations that this pair draws on, most of which other records share. A card is a GPU.", "programs": ["dft", "dft", "PET-MAD-S 1.6.0", "simple-dftd3 1.7"], "r²SCAN+rVV10": {"core_hours": 3791.24}, "rev-vdW-DF2": {"core_hours": 266.08}, "optB88-vdW": {"core_hours": 269.17}, "HSE06-D3(BJ)": {"core_hours": 0.19, "card_hours": 0.05}, "ωB97M-V": {"core_hours": 0.42, "card_hours": 0.11}, "searches, and other runs": {"core_hours": 711.09, "card_hours": 0.16}}}